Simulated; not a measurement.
{"what": "the N 1s XPS line, atom by atom", "series": ["the N 1s line in this stack, by the atom's bonds and depth, with typical atoms of the commonest and the most unlike bondings", "the N 1s line of N in each bonding at an interface, from that of the TaN electrode there, by the stack"], "stack": "amorphous Al₂O₃ between TaN(001) electrodes", "model": "The clean cell has 315 atoms and an area of 126 Å², with sides of 11.2 and 11.2 Å. It repeats the electrode and the oxide with no vacuum, so it's a shorted capacitor with two interfaces, whose outer planes of metal are 17.7 Å apart. The electrode is 5 atomic planes of stoichiometric rock-salt TaN(001). It has r²SCAN's lattice. The oxide has its exact formula, with no further oxygen for the electrode. So thin a glass lies partly in layers along the electrodes. The learned potential PET-MAD melted the oxide and cooled it over 19 ps to its bulk's density, with springs that kept the electrode whole and the layers from mixing. r²SCAN took one of 2 such stacks, in which less space charge was frozen than in the lowest, tried 14 local disturbances on it (none of the last round lowered it by over 0.06 eV), and relaxed its atoms and period. It is one model, and a real interface has many structures. A barrier comes from a straight line through the oxide's inner potentials, extended towards the metal, though in a glass they can bend. ", "method": "XPS binding energies by ΔSCF in VASP 6.6.1, with plane waves to 420 eV and PAW potentials, in the meta-GGA r²SCAN, the meta-GGA LAK and the GGA PBEsol, each self-consistent. A binding energy is the total energy with one core electron taken from one atom, less the ground state's, with the atoms held. The valence electrons relax about the hole. The hole is spherical and has no spin, and the other core electrons are frozen, so there are no multiplets, spin–orbit splittings, satellites or widths. The structures were relaxed beforehand in our DFT code's r²SCAN. The runs have the one k-point (¼, ¼, 0), 0.2 eV of Gaussian smearing and no spin. The electron goes to the Fermi level, so the cell stays neutral. The hole's periodic images are removed by this study's own model of a Gaussian charge between grounded plates, with the oxide's calculated optical permittivity. The metal's electrons screen the hole, partly on its own atom, whose gain is counted in the bands within about 1 eV of the Fermi level. Holes are made only in the metal and within about 5.5 Å of it, since in so small a cell a further one and its images can pull the oxide's conduction band down to the Fermi level. The PAW files are Al_GW, N, O and Ta_sv_GW. Where mixing didn't settle, a run went on by direct minimisation, and any error from FEXCP is that first try's.", "known_errors": "Against measurements, this study's HSE06 values (r²SCAN's at metals) were off on average by 0.32 eV (28.4%) in 55 shifts of atoms at interfaces or defects (with the right sign in 50 of the 51 of 0.3 eV or more), 0.33 eV (12.1%) in 16 shifts between layers (with the right sign in 16 of the 16 of 0.3 eV or more) and 0.42 eV (42% of a typical shift of 1 eV) in 38 lines counted from another element's or from a metal's Fermi level. Our marks are 25% with nine right signs in ten for each of the first two groups, and 0.5 eV for the third. By those, the first misses. Without GeO₂'s values, whose miss led us to change Ge's PAW file, the first group was 0.29 eV (26.6%) off, and the first misses. 49 more measured values have no calculated one. A measured peak's assignment to a bonding is itself often inferred, and some were measured on another shell, as Ga's and Ge's 3d. As a test of the frozen core, HSE06's shifts between gas molecules were set against all-electron ΔSCF in PySCF: N 1s was, on average over 5 shifts, 0.07 eV (2%) off. The oxide's binding energies include this model's interface dipole, and are probably too high: against 18 measurements, such stacks' barriers for electrons in our DFT code's HSE06 were 0.8 eV off on average (25%) with oxidised interfaces and 1.3 eV (42%) with stoichiometric ones, mostly too low. In r²SCAN, in two stacks on Ru, a 4 × 4 mesh of k-points lowered the metal's line by 0.12 to 0.13 eV, which can be most of a metal atom's shift, and six of the oxide's by up to 0.06 eV (6% of a shift of 1 eV). In four stacks, twice the area moved eight of the oxide's lines by −0.07 to +0.12 eV. It raised most those whose hole draws part of an electron into the oxide, as happens where the barrier is low. ", "conventions": "A shift is positive where the binding energy is higher, and counts from a layer's mean line in the clean stack: N 1s from that of the electrode. A mean line is that of the layer's regular inner atoms, with their mean initial state and the mean screening of up to three of them. In the oxide they are those 3 to 5.5 Å from the metal, which screens them more than it would a thick film, and so unevenly that this zero is uncertain by a few tenths of an eV. A shift's initial-state part is that of the core's Kohn–Sham level in the ground state, and its final-state part is the rest, which comes from how the hole is screened. Each binding energy is calculated as a difference from the same line in a gas, and put on an absolute scale by the measured N 1s at 405.56 eV in NH₃ (as given in Huang, J. Chem. Theory Comput., 20, 7990, 2024). A shift uses no measured value. Bader charges are our DFT code's, in r²SCAN, without the hole. Atoms keep their numbers in the clean stack. A depth counts from the plane that divides two layers, which an interface's own atoms can lie on either side of.", "mean_lines": [{"line": "N 1s", "layer": "electrode", "inner_atoms": 14, "of_which_a_hole_counts_in_the_mean": 1, "shift_eV": "the zero", "N 1s binding energy from the Fermi level, eV": {"r²SCAN": 397.99, "LAK": 397.96, "PBEsol": 398.26}, "standard_deviation_of_their_initial_state_shifts_in_PBEsol_eV": 0.2}], "atoms_with_a_hole": [{"atom": "N106", "place": "in the electrode's outer plane at interface 1", "bonds_angstrom": {"Al196": 2.062, "Ta116": 2.214, "Ta117": 2.288, "Ta126": 2.31, "Ta109": 2.316, "Ta86": 2.348}, "bader_charge": -1.92, "N 1s shift, eV": {"r²SCAN": -0.19, "LAK": -0.18, "PBEsol": -0.2}, "parts_of_PBEsol's_shift_eV": {"initial_state": -0.27, "final_state": 0.07}, "N 1s binding energy from the Fermi level, eV": {"r²SCAN": 397.81, "LAK": 397.78, "PBEsol": 398.07}}, {"atom": "N120", "place": "in the electrode's outer plane at interface 1", "bonds_angstrom": {"Ta123": 2.072, "Ta128": 2.084, "Ta110": 2.24, "Ta100": 2.256, "Ta124": 2.258}, "bader_charge": -1.72, "N 1s shift, eV": {"r²SCAN": 0.03, "LAK": 0.06, "PBEsol": -0.03}, "parts_of_PBEsol's_shift_eV": {"initial_state": -0.03, "final_state": 0.0}, "N 1s binding energy from the Fermi level, eV": {"r²SCAN": 398.02, "LAK": 398.01, "PBEsol": 398.23}}, {"atom": "N107", "place": "0.7 Å outside the electrode's outer plane at interface 1", "bonds_angstrom": {"Al216": 1.757, "Ta118": 2.133, "Ta117": 2.139, "Ta110": 2.294, "Ta109": 2.325}, "bader_charge": -1.93, "N 1s shift, eV": {"r²SCAN": -0.34, "LAK": -0.35, "PBEsol": -0.34}, "parts_of_PBEsol's_shift_eV": {"initial_state": -0.61, "final_state": 0.27}, "N 1s binding energy from the Fermi level, eV": {"r²SCAN": 397.65, "LAK": 397.61, "PBEsol": 397.92}}, {"atom": "N18", "place": "in the electrode's outer plane at interface 2", "bonds_angstrom": {"Ta50": 2.179, "Ta25": 2.19, "Ta22": 2.194, "Ta12": 2.262, "Ta21": 2.293}, "bader_charge": -1.77, "N 1s shift, eV": {"r²SCAN": -0.41, "LAK": -0.42, "PBEsol": -0.41}, "parts_of_PBEsol's_shift_eV": {"initial_state": -0.33, "final_state": -0.08}, "N 1s binding energy from the Fermi level, eV": {"r²SCAN": 397.59, "LAK": 397.54, "PBEsol": 397.86}}, {"atom": "N62", "place": "4.4 Å into the electrode from the electrode's outer plane at interface 2", "bonds_angstrom": {"Ta74": 2.201, "Ta66": 2.213, "Ta96": 2.216, "Ta67": 2.238, "Ta44": 2.259, "Ta73": 2.274}, "bader_charge": -1.84, "N 1s shift, eV": {"r²SCAN": 0.01, "LAK": 0.02, "PBEsol": 0.01}, "parts_of_PBEsol's_shift_eV": {"initial_state": 0.01, "final_state": 0.0}, "N 1s binding energy from the Fermi level, eV": {"r²SCAN": 398.01, "LAK": 397.98, "PBEsol": 398.27}}], "agreement_of_the_functionals_on_those_shifts": {"margin": 0.1, "all methods": {"on_each_atom's_sign": {"agree": 3, "disagree": 0, "too_close_to_tell": 2}, "on_each_pair's_order": {"agree": 8, "disagree": 0, "too_close_to_tell": 2}}, "LAK against r²SCAN": {"on_each_atom's_sign": {"agree": 3, "disagree": 0, "too_close_to_tell": 2}, "on_each_pair's_order": {"agree": 8, "disagree": 0, "too_close_to_tell": 2}, "mean_difference": 0.006, "mean_absolute_difference_as_percent_of_the_mean_size": 7.1, "mean_absolute_difference_in_changes_between_atoms_as_percent_of_their_mean_size": 8.1}, "PBEsol against r²SCAN": {"on_each_atom's_sign": {"agree": 3, "disagree": 0, "too_close_to_tell": 2}, "on_each_pair's_order": {"agree": 8, "disagree": 0, "too_close_to_tell": 2}, "mean_difference": -0.014, "mean_absolute_difference_as_percent_of_the_mean_size": 7.1, "mean_absolute_difference_in_changes_between_atoms_as_percent_of_their_mean_size": 10.6}}, "PBEsol's initial-state shifts of all the N atoms, with no hole": [{"layer": "electrode", "bonded_to": "four Ta and one Al", "atoms": 2, "mean_eV": -0.51, "range_eV": [-0.61, -0.4]}, {"layer": "electrode", "bonded_to": "five Ta and one Al", "atoms": 10, "mean_eV": -0.24, "range_eV": [-0.57, 0.07]}, {"layer": "electrode", "bonded_to": "five Ta", "atoms": 14, "mean_eV": -0.2, "range_eV": [-0.45, -0.01]}, {"layer": "electrode", "bonded_to": "six Ta", "atoms": 39, "mean_eV": 0.1, "range_eV": [-0.54, 0.41]}], "median minutes for one hole on 32 CPUs, with each functional starting from the last one's orbitals": {"PBEsol": 9.9, "r²SCAN": 10.3, "LAK": 6.3}, "run_times": ["single points of the ground state in VASP, in PBEsol, then r²SCAN, then LAK (315 atoms): 4,841 s on 32 vCPUs (AMD EPYC).", "single points with a core hole in VASP, in PBEsol, then r²SCAN, then LAK, 5 runs (315 atoms): 1,314 to 2,090 s each on 32 vCPUs (AMD EPYC, Intel Xeon)."]}